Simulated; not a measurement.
{"material": "amorphous Si₈₁Zr₁₉ oxide", "nominal_atomic_percent": {"O": 66.67, "Si": 27.0, "Zr": 6.33}, "how_its_cells_were_made": "The learned potential PET-MAD-S 1.6 cooled 6 melts of about 100 atoms (starting temperature 4100 to 4500 K) at 90 to 99 K/ps, with its pressure corrected to DFT's, to 45% of their starting temperature, and then to 300 K in a few ps. VASP, in r²SCAN+rVV10 without spin, then relaxed each glass's atoms and volume at 0 K. Springs kept the hot anions from pairing. So fast a quench leaves more disorder than a real glass has, and the composition may really crystallise or unmix.", "cell": "Number 2 of 6. One cell's values scatter about the glass's.", "atoms_in_the_cell": {"O": 68, "Si": 27, "Zr": 7}, "structure": {"method": "A learned potential's quench, last relaxed in r²SCAN+rVV10 by our DFT code.", "cubic_cell_side_angstrom": 11.48, "positions_angstrom": {"O": [[6.89, 3.35, 0.74], [7.46, 5.89, 0.61], [4.89, 9.64, 2.06], [5.29, 5.32, 7.48], [5.03, 0.85, 1.81], [2.84, 3.22, 9.49], [5.81, 2.66, 5.6], [2.1, 1.26, 2.19], [8.61, 8.08, 11.35], [1.63, 10.28, 2.84], [11.19, 2.4, 2.58], [5.18, 1.09, 7.83], [2.18, 5.68, 8.02], [10.0, 7.34, 1.96], [6.74, 0.24, 5.89], [8.64, 7.67, 4.25], [6.71, 1.91, 3.18], [9.38, 8.76, 8.58], [8.47, 4.15, 10.24], [9.72, 10.02, 1.42], [6.75, 8.13, 8.73], [3.21, 10.89, 0.66], [1.89, 3.76, 2.8], [4.25, 2.87, 3.23], [10.77, 2.22, 5.84], [2.46, 9.62, 7.53], [10.12, 1.5, 8.58], [0.79, 11.26, 6.12], [0.42, 10.88, 8.74], [7.48, 2.26, 7.51], [9.39, 4.06, 1.24], [10.2, 11.41, 10.61], [4.7, 0.34, 4.29], [4.28, 7.24, 9.49], [11.19, 8.21, 4.07], [7.84, 9.08, 6.52], [5.1, 7.47, 3.39], [11.45, 8.94, 6.93], [8.37, 4.36, 5.84], [7.15, 8.2, 2.0], [4.74, 1.59, 10.61], [10.39, 5.64, 3.93], [0.39, 4.05, 8.89], [5.96, 7.97, 11.22], [3.98, 5.32, 2.4], [6.74, 6.83, 5.87], [4.89, 9.82, 9.54], [1.48, 2.05, 7.4], [0.65, 11.27, 0.67], [9.45, 7.08, 6.59], [3.42, 3.33, 0.68], [0.81, 1.64, 9.95], [9.03, 3.15, 3.68], [11.25, 6.72, 8.45], [7.46, 1.36, 10.34], [6.45, 5.1, 3.36], [1.48, 1.81, 4.62], [4.68, 10.06, 6.16], [11.11, 8.89, 11.36], [4.54, 5.62, 5.03], [7.45, 10.68, 8.67], [6.39, 9.7, 4.13], [0.06, 4.98, 6.49], [6.08, 11.01, 0.13], [4.26, 7.61, 6.75], [4.92, 4.3, 10.25], [8.91, 1.5, 1.52], [2.56, 8.78, 5.12]], "Si": [[10.04, 7.15, 3.57], [4.04, 3.02, 10.68], [10.81, 10.47, 0.28], [9.84, 8.45, 0.83], [7.84, 9.22, 8.17], [11.11, 0.63, 9.47], [5.93, 8.75, 2.9], [4.78, 10.88, 1.07], [1.37, 2.75, 8.91], [5.14, 1.54, 3.31], [6.24, 1.58, 6.72], [8.06, 4.41, 0.31], [3.41, 3.82, 2.21], [5.45, 8.32, 9.72], [9.64, 2.77, 2.21], [5.04, 5.87, 3.5], [0.72, 1.55, 6.04], [5.24, 6.38, 6.28], [7.26, 7.48, 0.53], [10.38, 7.85, 7.68], [8.13, 7.66, 5.79], [1.24, 2.31, 3.07], [1.95, 11.26, 1.59], [0.61, 5.39, 7.94], [0.94, 10.17, 7.44], [3.52, 8.99, 6.42], [5.68, 10.78, 5.13]], "Zr": [[7.15, 3.61, 4.44], [3.96, 5.42, 8.9], [10.2, 4.16, 5.28], [7.03, 1.42, 0.9], [5.81, 0.11, 9.49], [0.94, 9.59, 4.5], [8.49, 2.5, 9.12]]}}, "density": {"method": "The volume that VASP's r²SCAN+rVV10 gave after the learned potential's quench.", "known_error": "It was 4% from the measured density (root mean square) in 45 oxide glasses and dense films.", "g_per_cm3": 2.73}, "thermal_conductivity": {"method": "Calculated by the harmonic theory of Allen and Feldman, in r²SCAN+rVV10 without spin, by our plane-wave PAW DFT code. That relaxed the cell's atoms again at its volume, to 0.003 eV/Å, and found its force constants by perturbation theory, at 500 eV and Γ. They were interpolated to 4×4×4 wavevectors, with the long-ranged forces of the Born charges. A mode's diffusivity sums its couplings to the others by the heat flux, and we gave that sum's delta function a Gaussian's standard deviation of 1.4 meV, which is four spacings of the lower half of the modes. The modes have Bose–Einstein statistics, and the structure is frozen at every temperature. Anharmonicity, the long free paths of sound waves, any electrons' heat and a film's interfaces are left out.", "known_error": "It usually reads low, and it failed its check on films. For about 55 bulk oxide glasses at room temperature, it gave a median 0.8 of the measured value, and 0.65 to 1.1 for eight in ten. About a quarter of those were measured as diffusivities, which we multiplied by our own heat capacities. For 19 oxide and nitride films the median was 0.8 too, but that range was 0.5 to 1.6, and it predicted the changes between one laboratory's films no better than assuming none. In–Zn and In–Ga–Zn oxides read 0.45 to 0.75, and no oxide of Hf or Zr could be checked. Other temperatures are nearly unchecked, and the cold values can be much lower still, as Si₃N₄'s was at 100 K.", "at_300_k_w_per_m_k": 0.74, "along_x_y_and_z_at_300_k_w_per_m_k": [0.723, 0.792, 0.707], "by_temperature_w_per_m_k": {"100 K": 0.398, "150 K": 0.53, "200 K": 0.622, "250 K": 0.689, "300 K": 0.74, "400 K": 0.814, "500 K": 0.861, "600 K": 0.892}}, "dielectric_response": {"method": "Perturbation theory in r²SCAN+rVV10 by our DFT code, on a shifted 2×2×2 mesh, with the ions' part from the harmonic modes at Γ. One soft mode can dominate that part in a cell.", "known_error": "These weren't themselves checked against measurements. In 356 oxide cells both constants were a median 2% above those of a method in VASP, whose static constant erred by about 25% against measured oxides. That one was 1.6 to 1.8 times too high for five of nine films with much La or Zr, and only 0.4 to 0.6 of the four highest measured constants, those of Nb₂O₅, SrTa₂O₆, LaLuO₃ and a bismuth borate.", "electronic_dielectric_constant": 2.48, "static_dielectric_constant": 5.49, "mean_born_charges_e": {"O": -1.76, "Si": 3.33, "Zr": 4.2}}, "run_times": ["r²SCAN+rVV10 relaxation, perturbation theory with a field and Allen–Feldman sums in our DFT code (102 atoms): 488 s on 16 vCPUs (AMD EPYC)."]}